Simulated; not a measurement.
{"formula": "ZrAgZn", "space_group": "P-6m2", "property": "relaxed structure and formation energy", "method": {"name": "r²SCAN", "program": "dft", "known_error": "On alloys and other crystals with few anions or none in our tests, it missed measured formation enthalpies by 0.05 eV per atom and volumes by 1.5% on average. Its competing phases and elements may have used any of our builds. Put on one zero, their energies agreed within 0.13 meV per atom in nine of ten, but about one magnetic run in fifty ended in another state."}, "notes": ["A learned potential took the relaxation's first steps, and DFT finished it. No distortion of lower symmetry was looked for, except any that an order of spins or orbitals brings, so the crystal may be unstable against one.", "The hull is built from a list of measured and predicted phases of these elements, in the same method. Most of those were relaxed by a learned potential and then loosely by DFT, which in a few left the potential's cell as it was.", "In our tests the cohesive energies of 22 transition metals missed by 0.4 eV per atom on average, and a compound carries its elements' errors in proportion.", "The states at the Fermi level are averaged over about 0.1 eV.", "The formation energy is relative to ω-Zr (lower in r²SCAN than its usual form), fcc Ag and hcp Zn."], "structure": {"cell": {"a": 4.606, "c": 2.89}, "sites": [["Zr", "1a", 0, 0, 0], ["Ag", "1d", "1/3", "2/3", 0.5], ["Zn", "1f", "2/3", "1/3", 0.5]], "relaxed_in": "r²SCAN", "before_relaxation": {"source": "a calculated one from the Alexandria database", "space_group": "P-6m2", "cell": {"a": 4.65, "c": 2.898}, "sites": [["Zr", "1a", 0, 0, 0], ["Ag", "1d", "1/3", "2/3", 0.5], ["Zn", "1f", "2/3", "1/3", 0.5]]}}, "values": {"formation_energy_eV_per_atom": -0.177, "energy_above_hull_meV_per_atom": 51, "cohesive_energy_eV_per_atom": 3.52, "band_gap_eV": 0.0, "states_at_fermi_level_per_eV_per_atom": 0.58, "unenhanced_sommerfeld_coefficient_mJ_per_K2_per_mol_of_atoms": 1.37, "density_g_per_cm3": 8.27, "volume_Å3_per_atom": 17.7, "magnetic_order": "none", "dimensions_of_bonding": 3, "is_polar": false, "nearest_neighbours_Å": {"Ag–Zn": 2.66, "Zr–Zr": 2.89}, "neighbours": {"Zr": "2 Zr at 2.89 Å, 6 Ag at 3.03 Å and 6 Zn at 3.03 Å", "Ag": "3 Zn at 2.66 Å, 2 Ag at 2.89 Å and 6 Zr at 3.03 Å", "Zn": "3 Ag at 2.66 Å, 2 Zn at 2.89 Å and 6 Zr at 3.03 Å"}, "lowest_mixture_of_other_formulas": [{"formula": "ZrZn2", "space_group": "Fd-3m", "share_of_atoms": 0.5, "formation_energy_eV_per_atom": -0.374, "structure_is_from": "the Materials Project"}, {"formula": "ZrAg", "space_group": "P4/nmm", "share_of_atoms": 0.333, "formation_energy_eV_per_atom": -0.123, "structure_is_from": "the Materials Project"}, {"formula": "Ag", "share_of_atoms": 0.167}], "energy_above_that_mixture_meV_per_atom": 51}, "notes_on_the_results": {"notes": ["Another structure of this formula, one from Alexandria in space group P6_3/mmc, lies 10 meV per atom below the crystal. That structure has a formation energy of −0.187 eV per atom and 17.6 Å³ per atom, and is listed with 6 atoms in its primitive cell. On its own mesh of k-points, that structure's gap is zero in r²SCAN.", "No lower state came from starting with parallel or opposed spins."]}, "run_times": {"relaxation_and_ground_state": ["The learned potential PET-MAD, first guess at the structure, which DFT may not use (3 atoms): 10 s on 4 vCPUs (AMD EPYC).", "r²SCAN single point, 8 runs: from 5 s (3 atoms, 768 k-points, spin-polarised, light settings) to 24 s (6 atoms, 384 k-points, spin-polarised, light settings) on 4 vCPUs (AMD EPYC), summing to 81 s.", "r²SCAN relaxation (3 atoms, 832 k-points, 6 steps): 10 s on 4 vCPUs (AMD EPYC).", "r²SCAN relaxation (3 atoms, 5,175 k-points, 5 steps): 8 s on 16 vCPUs (AMD EPYC).", "r²SCAN single point with band energies (3 atoms, 1,134 k-points, bands at 306 k-points): 10 s on 4 vCPUs (AMD EPYC).", "Together these used 9.5 vCPU-minutes."]}}